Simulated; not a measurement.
{"formula": "Pb2Cd3(SeO3)4I2", "space_group": "P2/c", "property": "spin–orbit splittings at the band edges", "method": {"name": "r²SCAN with spin–orbit coupling", "program": "dft", "known_error": "In our tests on 11 semiconductors with no atom heavier than tellurium, r²SCAN's split-off energies were typically 5% under the measured ones (in Carrier and Wei, arXiv:cond-mat/0403409), while its gaps are usually too narrow, and its spin splittings have had only one test against measurement (Sakano et al., arXiv:1205.3005)."}, "notes": ["The bands, and so the gap, were made self-consistent with spin–orbit coupling, with no atom moved.", "The crystal has an inversion, which with time reversal keeps every level twofold, so no band's spins are split.", "The remaining notes are on the crystal's structure and ground state.", "The gap in r²SCAN is typically 20 to 30% too narrow, by our tests.", "With spin–orbit coupling a gap in r²SCAN is usually too narrow, so it needn't be nearer the real one than the gap without."], "caution": "The crystal's structure or ground state is in some doubt; see the notes after the results.", "values": {"r²SCAN_gap_without_the_coupling_eV": 3.39, "r²SCAN_gap_with_the_coupling_eV": 3.0, "valence_top_at": "Γ", "conduction_bottom_at": "Γ", "valence_spin_splitting_meV": 0, "valence_spin_splitting_coefficient_α_eV_Å": 0, "conduction_spin_splitting_meV": 0, "conduction_spin_splitting_coefficient_α_eV_Å": 0}, "structure": {"cell": {"a": 11.211, "b": 5.42, "c": 16.746, "beta": 118.21}, "sites": [["Pb", "4g", 0.2942, 0.25, 0.0048], ["Cd", "2e", 0, 0.8143, 0.25], ["Cd", "4g", 0.0065, 0.2877, 0.0919], ["Se", "4g", 0.2026, 0.2394, 0.629], ["Se", "4g", 0.2303, 0.2477, 0.3454], ["I", "4g", 0.491, 0.2413, 0.8954], ["O", "4g", 0.0738, 0.317, 0.6507], ["O", "4g", 0.1483, 0.0265, 0.0676], ["O", "4g", 0.1368, 0.1561, 0.2372], ["O", "4g", 0.1566, 0.0455, 0.3908], ["O", "4g", 0.1561, 0.4486, 0.5408], ["O", "4g", 0.1558, 0.4886, 0.8567]], "relaxed_in": "r²SCAN", "starting_structure": "a calculated one from the Materials Project"}, "ground_state": {"method": "r²SCAN", "program": "dft", "energy_above_hull_meV_per_atom": 0, "magnetic_order": "none"}, "notes_on_the_results": {"notes": ["Without the coupling, neither edge is a threefold level that lies clear of the other bands, so no split-off energy is given.", "The remaining notes are on the crystal's structure and ground state.", "The ground state's band edges weren't searched for again with spin–orbit coupling, so its gap with that may be too wide."]}, "run_times": {"this_property": ["r²SCAN+SOC single point with band energies (46 atoms, 12 k-points, with a search for the band edges over many further k-points): 2.0 min on 16 vCPUs (Intel Xeon)."]}}